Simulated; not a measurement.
{"subject": "Diffusion of Ni along the coincidence interface of Ir(111) with Ta-terminated WC-type TaN(0001)", "series": ["Solutes and the host's own atoms diffusing along the coincidence interface of Ir(111) with Ta-terminated WC-type TaN(0001), in which the moving element changes", "Diffusion of Ni along interfaces of Ir (fcc), in which the liner or cap changes"], "method": "Plane-wave PAW r²SCAN, at a cutoff of 570 eV, with no spin–orbit coupling, zero-point energy, tunnelling or entropy. The periodic cell has 187 sites and one defect, 10.9 Å from its images. Its size is fixed, as are the atoms at its second interface, 13.4 Å away through the Ir and 10.9 Å on the other side. The perfect crystal's cell has 108 sites, and meshes that are about as dense. A learned potential proposed the defect's forms and the hops between them, some of several atoms at once, from 4.5 Å into the Ir, where heights are negative, to 1.0 Å beyond the interface. The guest wasn't tried on the sites of the TaN or inside that, where it may lie lower. An optimiser of ours then relaxed on r²SCAN's forces the forms that might be lowest, and the forms and saddles of the lowest routes, aiming at 0.03 eV/Å, on 4 k-points and with a Gaussian smearing of 0.25 eV. It passed by those of the host's hops that the potential, corrected by the case's DFT results, put about 0.3 eV or more under their route's top. Hops in which atoms pass from site to site in a ring round the cell were left out. Each relaxed hop was traced from end to end, in steps that move no atom by more than about 1 Å, so a short one may have no points but its ends and its top. No frequencies were calculated. Each energy is a single point on 25 k-points, with a search for lower electronic states, extrapolated from a smearing of 0.15 eV. There the program solves a few k-points and interpolates to the rest, and the search's trials take a coarser mesh. The other methods are such single points on r²SCAN's deciding structures, on 25 k-points, scaled to their own volume of Ir: PBEsol (480 eV, lengths × 0.9959) and RPBE (480 eV, lengths × 1.011). Lengths, charges and moments are r²SCAN's. A route is a chain of hops that carries Ni on without end, at least partly along the named direction, and its migration barrier is its highest point over that defect's lowest form. A guest and its vacancy or extra atom travel together, within about half the cell's width, so routes on which they part are left out. Each activation energy counts from the lowest state in its own cell, so where the interface binds the mover it can have a higher one than the crystal and still carry more. An activation energy adds the cost of forming that defect from the lowest state of Ni in the same cell, with the host's atoms taken from or given to the perfect crystal.", "known_errors": "In random cases without a gap, a second search, twice as hard and on another potential, changed the easiest direction's value by 0.03 eV on average (2% of the mean value), and by over 0.1 eV in 4 of 32, and the other direction's by 0.02 eV on average (1% of the mean value), and by over 0.1 eV in 3 of 32. In tests, mostly of metals' grain boundaries, a new search in a cell of about twice the area changed the easiest direction's value by 0.15 eV on average (8% of the mean value), and by over 0.1 eV in 7 of 12, and the other direction's by 0.13 eV on average (6% of the mean value), and by over 0.1 eV in 3 of 11. One ordered boundary or interface at 0 K isn't a real one, which is more disordered and has many routes.", "lab_check": "This sort missed its lab check, of activation energies along wires' interfaces. Differences between liners or caps were off by 0.39 eV, or 128% of their measured size. Real liners and caps are often amorphous, and ours are crystals.", "clean_interface": {"method": "r²SCAN", "surface_cells_of_wire_and_partner": [16, 13], "angle_between_their_shortest_lattice_vectors_deg": 13.9, "wire_strain_percent": 0, "partner_principal_strains_percent": [2.7, 2.7], "wire_thickness_A": 13.4, "partner_thickness_A": 10.9, "wire_atoms_in_a_full_layer": 16, "wire_atoms_added_at_the_interface": 0, "wires_outer_layers": [{"atoms": 16, "spacing_from_the_partners_first_layer_A": 2.27}], "pairs_across_the_interface": {"Ir-N": {"shortest_A": 3.61}, "Ir-Ta": {"shortest_A": 2.5, "within_3.73_A": {"pairs_per_nm2": 52.7, "mean_A": 3.01}}}, "work_of_separation_J_m2": 6.1, "work_of_parting_one_layer_within_the_wire_J_m2": 3.76, "found_by": "learned potentials' searches over translations and the number of the wire's atoms, with the lowest forms relaxed in r²SCAN. The orientation and termination were chosen, and the interface was kept sharp."}, "in_the_perfect_crystal": [{"defect": "Ni on a site", "searched": {"PET-MAD": {"starts": 5, "forms": 1}, "r²SCAN": {"forms": 1}}, "forms": [{"form": "A", "Ni": {"neighbours_A": {"Ir": [2.7, 2.7, 2.7, 2.7, 2.7, 2.7, 2.7, 2.7, 2.7, 2.7, 2.7, 2.7]}, "next_atom_beyond_those_A": 3.83, "Voronoi_volume_A3": 14.0, "from_the_nearest_Ir_site_A": 0.0, "Bader_charge_e": 0.38, "moment_muB": 0.62}, "over_the_lowest_form_eV": {"r²SCAN": 0.0}}], "lowest_form_over_the_lowest_state_of_Ni_here_eV": {"r²SCAN": 0.0, "PBEsol": 0.0, "RPBE": 0.0}}, {"defect": "Ni in place of Ir, with one Ir vacancy", "searched": {"PET-MAD": {"starts": 20, "forms": 5, "paths": 10}, "r²SCAN": {"forms": 4, "paths": 2}}, "forms": [{"form": "A", "Ni": {"neighbours_A": {"Ir": [2.7, 2.7, 2.7, 2.7, 2.7, 2.7, 2.7, 2.7, 2.71, 2.71, 2.72, 2.72]}, "next_atom_beyond_those_A": 3.83, "Voronoi_volume_A3": 14.0, "from_the_nearest_Ir_site_A": 0.0, "Bader_charge_e": 0.36, "moment_muB": 0.44}, "emptiest_Ir_site_before_it_was_emptied": {"neighbours_A": {"Ir": [2.72, 2.72, 2.72, 2.72, 2.72, 2.72, 2.72, 2.72, 2.72, 2.72, 2.72, 2.72]}, "next_atom_beyond_those_A": 3.84, "Voronoi_volume_A3": 14.2}, "nearest_atom_to_that_site_now_A": 2.67, "Ni_to_that_A": 4.71, "over_the_lowest_form_eV": {"r²SCAN": 0.0}}, {"form": "B", "Ni": {"neighbours_A": {"Ir": [2.7, 2.7, 2.7, 2.7, 2.7, 2.7, 2.71, 2.71, 2.71, 2.71, 2.72, 2.74]}, "next_atom_beyond_those_A": 3.83, "Voronoi_volume_A3": 14.0, "from_the_nearest_Ir_site_A": 0.01, "Bader_charge_e": 0.4, "moment_muB": 0.69}, "emptiest_Ir_site_before_it_was_emptied": {"neighbours_A": {"Ir": [2.72, 2.72, 2.72, 2.72, 2.72, 2.72, 2.72, 2.72, 2.72, 2.72, 2.72, 2.72]}, "next_atom_beyond_those_A": 3.84, "Voronoi_volume_A3": 14.2}, "nearest_atom_to_that_site_now_A": 2.68, "Ni_to_that_A": 5.43, "over_the_lowest_form_eV": {"r²SCAN": 0.03}}, {"form": "C", "Ni": {"neighbours_A": {"Ir": [2.7, 2.7, 2.71, 2.71, 2.71, 2.71, 2.71, 2.71, 2.71, 2.71, 2.73, 2.73]}, "next_atom_beyond_those_A": 3.83, "Voronoi_volume_A3": 14.1, "from_the_nearest_Ir_site_A": 0.0, "Bader_charge_e": 0.37, "moment_muB": 0.54}, "emptiest_Ir_site_before_it_was_emptied": {"neighbours_A": {"Ir": [2.72, 2.72, 2.72, 2.72, 2.72, 2.72, 2.72, 2.72, 2.72, 2.72, 2.72, 2.72]}, "next_atom_beyond_those_A": 3.84, "Voronoi_volume_A3": 14.2}, "nearest_atom_to_that_site_now_A": 2.68, "Ni_to_that_A": 6.08, "over_the_lowest_form_eV": {"r²SCAN": 0.07}}, {"form": "D", "Ni": {"neighbours_A": {"Ir": [2.66, 2.66, 2.66, 2.67, 2.68, 2.68, 2.72, 2.72, 2.72, 2.73, 2.77]}, "next_atom_beyond_those_A": 3.76, "Voronoi_volume_A3": 15.0, "from_the_nearest_Ir_site_A": 0.06, "Bader_charge_e": 0.36, "moment_muB": 0.37}, "emptiest_Ir_site_before_it_was_emptied": {"neighbours_A": {"Ir": [2.72, 2.72, 2.72, 2.72, 2.72, 2.72, 2.72, 2.72, 2.72, 2.72, 2.72, 2.72]}, "next_atom_beyond_those_A": 3.84, "Voronoi_volume_A3": 14.2}, "nearest_atom_to_that_site_now_A": 2.66, "Ni_to_that_A": 2.66, "over_the_lowest_form_eV": {"r²SCAN": 0.09}}], "lowest_form_over_the_lowest_state_of_Ni_here_eV": {"r²SCAN": 1.66, "PBEsol": 1.89, "RPBE": 1.56}, "main_hops": [{"hop": 1, "between_forms": ["D", "D"], "atoms_that_move_A": [["Ni", 2.61]], "Ni_at_the_top": {"neighbours_A": {"Ir": [2.42, 2.42, 2.42, 2.42]}, "next_atom_beyond_those_A": 2.95, "Voronoi_volume_A3": 17.3, "Bader_charge_e": 0.46, "moment_muB": 0.96}, "top_over_its_two_ends_eV": {"r²SCAN": [1.18, 1.18]}, "top_over_the_lowest_form_eV": {"r²SCAN": 1.27}}, {"hop": 2, "between_forms": ["D", "D"], "atoms_that_move_A": [["Ir", 2.64]], "Ir_at_the_top": {"neighbours_A": {"Ni": [2.38], "Ir": [2.46, 2.49, 2.58, 2.74, 2.74]}, "next_atom_beyond_those_A": 3.14, "Voronoi_volume_A3": 17.6, "Bader_charge_e": 0.04, "moment_muB": 0.0}, "top_over_its_two_ends_eV": {"r²SCAN": [2.23, 2.23]}, "top_over_the_lowest_form_eV": {"r²SCAN": 2.33}}], "lowest_route_in_any_direction": {"hops_in_a_repeat": 4, "repeat_A": 2.72, "highest_hop": 2, "migration_barrier_eV": {"r²SCAN": 2.33, "PBEsol": 2.44, "RPBE": 2.21}}}, {"defect": "Ni as an interstitial, or on a site beside an interstitial Ir atom", "not_calculated": "The learned potential put this defect's forms, and any routes that it found, over 1 eV above another's."}], "at_the_interface": [{"defect": "Ni on a site", "searched": {"PET-MAD": {"starts": 28, "forms": 12}, "r²SCAN": {"forms": 3}}, "forms": [{"form": "A", "Ni": {"height_A": -1.38, "neighbours_A": {"Ta": [2.46], "Ir": [2.57, 2.58, 2.62, 2.66, 2.66, 2.67, 2.69, 2.7, 2.75]}, "next_atom_beyond_those_A": 3.65, "Voronoi_volume_A3": 14.0, "from_the_nearest_Ir_site_A": 0.13, "Bader_charge_e": 0.07, "moment_muB": 0.0}, "over_the_lowest_form_eV": {"r²SCAN": 0.0}}, {"form": "B", "Ni": {"height_A": -3.5, "neighbours_A": {"Ir": [2.6, 2.62, 2.66, 2.66, 2.67, 2.69, 2.71, 2.71, 2.74, 2.75, 2.76, 2.78]}, "next_atom_beyond_those_A": 3.75, "Voronoi_volume_A3": 13.8, "from_the_nearest_Ir_site_A": 0.03, "Bader_charge_e": 0.33, "moment_muB": 0.22}, "over_the_lowest_form_eV": {"r²SCAN": 0.09}}], "lowest_form_over_the_lowest_state_of_Ni_here_eV": {"r²SCAN": 0.0, "PBEsol": 0.0, "RPBE": 0.0}}, {"defect": "Ni in place of Ir, with one Ir vacancy", "searched": {"PET-MAD": {"starts": 292, "forms": 282, "paths": 707}, "r²SCAN": {"forms": 28, "paths": 19, "further_tops_looked_at": 4}}, "forms": [{"form": "A", "Ni": {"height_A": -3.44, "neighbours_A": {"Ir": [2.61, 2.62, 2.65, 2.68, 2.68, 2.69, 2.71, 2.72, 2.72, 2.77, 2.78, 2.93]}, "next_atom_beyond_those_A": 3.73, "Voronoi_volume_A3": 14.1, "from_the_nearest_Ir_site_A": 0.08, "Bader_charge_e": 0.34, "moment_muB": 0.26}, "emptiest_Ir_site_before_it_was_emptied": {"height_A": -1.29, "neighbours_A": {"Ta": [2.5], "Ir": [2.66, 2.66, 2.66, 2.69, 2.69, 2.7, 2.71, 2.74, 2.76]}, "next_atom_beyond_those_A": 3.48, "Voronoi_volume_A3": 14.7}, "nearest_atom_to_that_site_now_A": 2.29, "Ni_to_that_A": 4.77, "over_the_lowest_form_eV": {"r²SCAN": 0.0}}, {"form": "B", "Ni": {"height_A": -1.35, "neighbours_A": {"Ta": [2.46], "Ir": [2.55, 2.58, 2.62, 2.63, 2.64, 2.69, 2.72, 2.73]}, "next_atom_beyond_those_A": 3.51, "Voronoi_volume_A3": 15.0, "from_the_nearest_Ir_site_A": 0.1, "Bader_charge_e": 0.05, "moment_muB": 0.0}, "emptiest_Ir_site_before_it_was_emptied": {"height_A": -1.29, "neighbours_A": {"Ta": [2.5], "Ir": [2.66, 2.66, 2.66, 2.69, 2.69, 2.7, 2.71, 2.74, 2.76]}, "next_atom_beyond_those_A": 3.48, "Voronoi_volume_A3": 14.7}, "nearest_atom_to_that_site_now_A": 2.3, "Ni_to_that_A": 2.76, "over_the_lowest_form_eV": {"r²SCAN": 0.02}}, {"form": "C", "Ni": {"height_A": -3.4, "neighbours_A": {"Ir": [2.67, 2.68, 2.68, 2.69, 2.69, 2.72, 2.73, 2.73, 2.74, 2.76, 2.76, 2.82]}, "next_atom_beyond_those_A": 3.75, "Voronoi_volume_A3": 14.3, "from_the_nearest_Ir_site_A": 0.07, "Bader_charge_e": 0.35, "moment_muB": 0.48}, "emptiest_Ir_site_before_it_was_emptied": {"height_A": -1.29, "neighbours_A": {"Ta": [2.5], "Ir": [2.66, 2.66, 2.66, 2.69, 2.69, 2.7, 2.71, 2.74, 2.76]}, "next_atom_beyond_those_A": 3.48, "Voronoi_volume_A3": 14.7}, "nearest_atom_to_that_site_now_A": 2.29, "Ni_to_that_A": 5.95, "over_the_lowest_form_eV": {"r²SCAN": 0.05}}, {"form": "D", "Ni": {"height_A": -1.2, "neighbours_A": {"Ir": [2.49, 2.52, 2.64, 2.64, 2.69, 2.7, 2.71, 3.01], "Ta": [2.72, 2.78, 3.12]}, "next_atom_beyond_those_A": 3.76, "Voronoi_volume_A3": 15.0, "from_the_nearest_Ir_site_A": 0.12, "Bader_charge_e": 0.06, "moment_muB": 0.0}, "emptiest_Ir_site_before_it_was_emptied": {"height_A": -1.16, "neighbours_A": {"Ta": [2.52, 3.09, 3.21], "Ir": [2.65, 2.66, 2.72, 2.73, 2.74, 2.77, 2.77, 2.78, 2.82]}, "next_atom_beyond_those_A": 3.81, "Voronoi_volume_A3": 15.0}, "nearest_atom_to_that_site_now_A": 1.84, "Ni_to_that_A": 2.85, "host_atoms_well_off_their_sites": 1, "over_the_lowest_form_eV": {"r²SCAN": 0.52}}, {"form": "E", "Ni": {"height_A": -1.2, "neighbours_A": {"Ir": [2.53, 2.58, 2.59, 2.64, 2.68, 2.74, 2.77, 2.8, 3.02], "Ta": [2.6, 3.03, 3.13]}, "next_atom_beyond_those_A": 3.73, "Voronoi_volume_A3": 14.4, "from_the_nearest_Ir_site_A": 0.2, "Bader_charge_e": 0.08, "moment_muB": 0.0}, "emptiest_Ir_site_before_it_was_emptied": {"height_A": -1.1, "neighbours_A": {"Ta": [2.61, 2.84, 3.19], "Ir": [2.63, 2.66, 2.74, 2.75, 2.75, 2.76, 2.77, 2.82, 2.82]}, "next_atom_beyond_those_A": 3.72, "Voronoi_volume_A3": 15.0}, "nearest_atom_to_that_site_now_A": 2.37, "Ni_to_that_A": 4.34, "over_the_lowest_form_eV": {"r²SCAN": 0.8}}, {"form": "F", "Ni": {"height_A": -1.24, "neighbours_A": {"Ir": [2.53, 2.59, 2.6, 2.64, 2.7, 2.73, 2.76, 2.78], "Ta": [2.53, 3.17, 3.26]}, "next_atom_beyond_those_A": 3.75, "Voronoi_volume_A3": 15.2, "from_the_nearest_Ir_site_A": 0.09, "Bader_charge_e": 0.06, "moment_muB": 0.0}, "emptiest_Ir_site_before_it_was_emptied": {"height_A": -1.1, "neighbours_A": {"Ir": [2.63, 2.69, 2.69, 2.73, 2.76, 2.77, 2.78, 2.81, 2.9], "Ta": [2.71, 2.72, 3.11]}, "next_atom_beyond_those_A": 3.87, "Voronoi_volume_A3": 14.9}, "nearest_atom_to_that_site_now_A": 2.44, "Ni_to_that_A": 2.75, "over_the_lowest_form_eV": {"r²SCAN": 1.12}}, {"form": "G", "Ni": {"height_A": -1.25, "neighbours_A": {"Ir": [2.56, 2.59, 2.59, 2.63, 2.66, 2.71, 2.75, 2.91], "Ta": [2.56, 3.12, 3.21]}, "next_atom_beyond_those_A": 3.71, "Voronoi_volume_A3": 15.3, "from_the_nearest_Ir_site_A": 0.1, "Bader_charge_e": 0.06, "moment_muB": 0.0}, "emptiest_Ir_site_before_it_was_emptied": {"height_A": -1.1, "neighbours_A": {"Ir": [2.63, 2.69, 2.69, 2.73, 2.76, 2.77, 2.78, 2.81, 2.9], "Ta": [2.71, 2.72, 3.11]}, "next_atom_beyond_those_A": 3.87, "Voronoi_volume_A3": 14.9}, "nearest_atom_to_that_site_now_A": 2.42, "Ni_to_that_A": 2.73, "over_the_lowest_form_eV": {"r²SCAN": 1.14}}], "lowest_form_over_the_lowest_state_of_Ni_here_eV": {"r²SCAN": 1.29, "PBEsol": 1.45, "RPBE": 1.22}, "main_hops": [{"hop": 1, "between_forms": ["F", "D"], "atoms_that_move_A": [["Ni", 2.83]], "Ni_at_the_top": {"height_A": -1.15, "neighbours_A": {"Ir": [2.33, 2.43, 2.49], "Ta": [2.56]}, "next_atom_beyond_those_A": 2.82, "Voronoi_volume_A3": 16.4, "Bader_charge_e": 0.09, "moment_muB": 0.39}, "top_over_its_two_ends_eV": {"r²SCAN": [0.51, 1.11]}, "top_over_the_lowest_form_eV": {"r²SCAN": 1.63}}, {"hop": 2, "between_forms": ["one that isn't listed", "F"], "atoms_that_move_A": [["Ir", 1.3], ["Ir", 1.21], ["Ir", 0.98]], "Ir_at_the_top": {"height_A": -0.98, "neighbours_A": {"Ta": [2.53, 2.8, 3.07], "Ir": [2.64, 2.72, 2.73, 2.76, 2.8, 2.81, 2.82]}, "next_atom_beyond_those_A": 3.37, "Voronoi_volume_A3": 16.0, "Bader_charge_e": -0.53, "moment_muB": -0.0}, "top_over_the_lowest_form_eV": {"r²SCAN": 1.87}}, {"hop": 3, "between_forms": ["D", "one that isn't listed"], "atoms_that_move_A": [["Ir", 2.52], ["Ir", 2.44], ["Ir", 0.88]], "Ir_at_the_top": {"height_A": -0.99, "neighbours_A": {"Ni": [2.49], "Ta": [2.52, 2.8], "Ir": [2.72, 2.73, 2.75, 2.75, 2.82, 2.86]}, "next_atom_beyond_those_A": 3.15, "Voronoi_volume_A3": 15.7, "Bader_charge_e": -0.57, "moment_muB": 0.0}, "top_over_the_lowest_form_eV": {"r²SCAN": 1.92}}, {"hop": 4, "between_forms": ["F", "one that isn't listed"], "atoms_that_move_A": [["Ir", 2.22]], "Ir_at_the_top": {"height_A": -0.96, "neighbours_A": {"Ta": [2.57, 2.61], "Ir": [2.61, 2.64], "Ni": [2.62]}, "next_atom_beyond_those_A": 3.07, "Voronoi_volume_A3": 18.2, "Bader_charge_e": -0.7, "moment_muB": -0.0}, "top_over_the_lowest_form_eV": {"r²SCAN": 1.93}}, {"hop": 5, "between_forms": ["E", "G"], "atoms_that_move_A": [["Ir", 2.21]], "Ir_at_the_top": {"height_A": -0.93, "neighbours_A": {"Ta": [2.57, 2.59], "Ir": [2.6, 2.63, 2.74]}, "next_atom_beyond_those_A": 3.05, "Voronoi_volume_A3": 18.4, "Bader_charge_e": -0.65, "moment_muB": -0.0}, "top_over_its_two_ends_eV": {"r²SCAN": [1.14, 0.8]}, "top_over_the_lowest_form_eV": {"r²SCAN": 1.94}}], "lowest_route_along_[-101]": {"hops_in_a_repeat": 23, "repeat_A": {"[-101]": 5.44, "[1-21]": 9.42}, "highest_hop": 5, "migration_barrier_eV": {"r²SCAN": 1.94, "PBEsol": 2.12, "RPBE": 1.78}}, "lowest_route_along_[1-21]": {"hops_in_a_repeat": 23, "repeat_A": {"[-101]": 5.44, "[1-21]": 9.42}, "highest_hop": 5, "migration_barrier_eV": {"r²SCAN": 1.94, "PBEsol": 2.12, "RPBE": 1.78}}}, {"defect": "Ni as an interstitial, or on a site beside an interstitial Ir atom", "not_calculated": "The learned potential put this defect's forms, and any routes that it found, over 1 eV above another's."}], "result": {"in the perfect crystal": {"carried_in_r²SCAN_by": "Ni in place of Ir, with one Ir vacancy", "activation_energy_eV": {"r²SCAN": 3.98, "PBEsol": 4.33, "RPBE": 3.77}}, "along [-101]": {"carried_in_r²SCAN_by": "Ni in place of Ir, with one Ir vacancy", "activation_energy_eV": {"r²SCAN": 3.23, "PBEsol": 3.57, "RPBE": 3.0}}, "along [1-21]": {"carried_in_r²SCAN_by": "Ni in place of Ir, with one Ir vacancy", "activation_energy_eV": {"r²SCAN": 3.23, "PBEsol": 3.57, "RPBE": 3.0}}, "segregation_energy_eV_negative_if_bound": {"r²SCAN": -0.31, "PBEsol": -0.38, "RPBE": -0.28}, "easiest_top_over_the_lowest_state_in_the_perfect_crystal_eV": {"r²SCAN": 2.92, "PBEsol": 3.2, "RPBE": 2.72}, "easiest_direction_less_the_perfect_crystal_eV": {"r²SCAN": -0.75, "PBEsol": -0.75, "RPBE": -0.77}, "agreement": "The methods agree on the sign. In r²SCAN, PBEsol and RPBE the activation energy is lower along the interface. They span 0.02 eV, or 3% of the largest.", "with_the_segregation_energy_counted": {"about": "That difference plus the segregation energy is the change in the activation energy of the flux of Ni, while it's dilute and in equilibrium with the perfect crystal. A strongly bound one soon fills its sites, and then gains less.", "easiest_direction_less_the_perfect_crystal_eV": {"r²SCAN": -1.06, "PBEsol": -1.13, "RPBE": -1.05}, "agreement": "The methods agree on the sign. In r²SCAN, PBEsol and RPBE that flux has a lower activation energy along the interface. They span 0.08 eV, or 7% of the largest."}, "log10_rates": {"about": "The common logarithm of (kT/h) exp(−E/kT), per second, with that activation energy as E. The prefactor is assumed, and entropies and correlation are left out, so it may be off by a few powers of ten.", "at_100_C": {"easiest direction": {"r²SCAN": -30.7, "PBEsol": -35.3, "RPBE": -27.6, "spread": 7.7}, "perfect crystal": {"r²SCAN": -40.9, "PBEsol": -45.6, "RPBE": -38.0, "spread": 7.6}}, "at_400_C": {"easiest direction": {"r²SCAN": -11.0, "PBEsol": -13.6, "RPBE": -9.3, "spread": 4.3}, "perfect crystal": {"r²SCAN": -16.7, "PBEsol": -19.3, "RPBE": -15.1, "spread": 4.2}}}}, "structures": {"of": "Ni in place of Ir, with one Ir vacancy, at the interface, relaxed in r²SCAN", "cell_A": [[10.8748, 0.0, 0.0], [-5.4374, 9.4178, 0.0], [-5.4374, 3.1393, 24.319]], "interface_at_z_A": 12.16, "symbols": "N N N N N N N N N N N N N Ta Ta Ta Ta Ta Ta Ta Ta Ta Ta Ta Ta Ta Ir Ir Ir Ir Ir Ir Ir Ir Ir Ir Ir Ir Ir Ir Ir Ir Ta Ta Ta Ta Ta Ta Ta Ta Ta Ta Ta Ta Ta N N N N N N N N N N N N N Ta Ta Ta Ta Ta Ta Ta Ta Ta Ta Ta Ta Ta N N N N N N N N N N N N N Ta Ta Ta Ta Ta Ta Ta Ta Ta Ta Ta Ta Ta Ir Ir Ir Ir Ir Ir Ir Ir Ir Ir Ir Ir Ir Ir Ir Ir Ir Ir Ir Ir Ir Ir Ir Ir Ir Ir Ir Ir Ir Ir Ir Ir Ir Ir Ir Ir Ir Ir Ir Ir Ir Ir Ir Ir Ir Ir Ir Ir Ir Ir Ir Ir Ir Ir Ir Ir Ir Ir Ir Ir Ir Ir Ir Ir Ir Ir Ir Ir Ir Ir Ir Ir Ir Ir Ir Ir Ir Ir Ni", "lowest_form_A": [[-4.27, 4.31, 20.46], [-6.35, 6.48, 20.42], [3.69, 3.58, 20.42], [2.5, 8.65, 20.42], [1.63, 5.77, 20.4], [0.8, 2.9, 20.42], [0.4, 10.81, 20.46], [-0.44, 7.93, 20.42], [-1.3, 5.08, 20.42], [-7.56, 11.61, 20.46], [-2.55, 10.1, 20.45], [-3.4, 7.22, 20.45], [-5.48, 9.41, 20.45], [-2.58, 3.98, 21.91], [-4.75, 5.97, 21.91], [5.28, 3.02, 21.91], [-6.69, 8.13, 21.9], [3.24, 5.23, 21.88], [-3.04, 11.8, 21.9], [-8.69, 10.31, 21.91], [1.29, 7.44, 21.88], [0.36, 4.65, 21.88], [-5.88, 11.2, 21.91], [-0.79, 9.56, 21.91], [-1.69, 6.8, 21.9], [-3.81, 8.91, 21.89], [-5.08, 3.49, 24.31], [-6.48, 5.9, 24.12], [-8.05, 8.19, 24.1], [-9.35, 10.52, 24.31], [-2.43, 3.3, 24.31], [-3.69, 5.77, 24.18], [-5.12, 8.14, 24.12], [-6.58, 10.38, 24.18], [0.36, 3.32, 24.12], [-1.06, 5.6, 24.1], [-2.48, 8.16, 24.12], [-3.82, 10.44, 24.12], [3.12, 3.53, 24.1], [1.63, 5.77, 24.04], [0.14, 8.1, 24.12], [-1.15, 10.58, 24.18], [-2.55, 4.04, 13.29], [-4.73, 6.04, 13.29], [5.36, 3.11, 13.1], [4.16, 8.18, 13.26], [3.25, 5.23, 13.3], [2.44, 2.38, 13.28], [2.17, 10.42, 13.26], [1.32, 7.46, 13.32], [0.36, 4.66, 13.32], [-0.44, 1.79, 13.27], [-0.75, 9.63, 13.28], [-1.66, 6.86, 13.29], [-3.8, 8.93, 13.28], [-4.23, 4.38, 14.71], [4.54, 6.52, 14.76], [3.74, 3.58, 14.71], [2.5, 8.71, 14.76], [1.64, 5.79, 14.79], [0.82, 2.92, 14.76], [0.41, 10.88, 14.68], [-0.42, 7.96, 14.77], [-1.28, 5.12, 14.78], [-2.1, 2.23, 14.73], [-2.52, 10.13, 14.72], [-3.38, 7.26, 14.74], [-5.46, 9.43, 14.72], [-2.55, 3.88, 16.16], [-4.64, 6.04, 16.15], [5.41, 3.14, 16.1], [-6.72, 8.22, 16.15], [3.32, 5.3, 16.16], [2.49, 2.4, 16.15], [2.07, 10.4, 16.14], [1.23, 7.49, 16.17], [0.39, 4.59, 16.17], [-5.88, 11.12, 16.15], [-0.86, 9.66, 16.15], [-1.71, 6.77, 16.16], [-3.79, 8.94, 16.15], [-4.23, 4.33, 17.58], [-6.31, 6.52, 17.59], [3.74, 3.6, 17.58], [2.49, 8.7, 17.59], [1.64, 5.79, 17.59], [0.81, 2.89, 17.59], [0.39, 10.86, 17.58], [-0.45, 7.97, 17.59], [-1.3, 5.07, 17.6], [-7.56, 11.59, 17.59], [-2.54, 10.13, 17.59], [-3.39, 7.24, 17.59], [-5.47, 9.42, 17.59], [-2.56, 3.86, 19.03], [-4.65, 6.02, 19.03], [5.4, 3.11, 19.02], [-6.73, 8.2, 19.02], [3.3, 5.29, 19.01], [-2.96, 11.81, 19.02], [-8.81, 10.38, 19.03], [1.22, 7.47, 19.02], [0.38, 4.58, 19.02], [-5.89, 11.1, 19.03], [-0.86, 9.64, 19.03], [-1.72, 6.75, 19.03], [-3.8, 8.92, 19.03], [-3.82, 8.89, 2.2], [0.27, 1.88, 2.16], [-1.13, 4.2, 2.12], [-2.51, 6.52, 2.14], [-1.07, 8.85, 2.15], [3.02, 1.78, 2.14], [1.63, 4.19, 2.11], [0.24, 6.52, 2.1], [1.64, 8.9, 2.12], [5.72, 1.8, 2.1], [4.34, 4.15, 2.1], [2.97, 6.56, 2.1], [4.35, 8.95, 2.14], [8.41, 1.86, 2.1], [7.02, 4.17, 2.1], [5.64, 6.52, 2.14], [-2.46, 8.08, 4.37], [1.61, 1.04, 4.37], [0.25, 3.41, 4.34], [-1.12, 5.74, 4.36], [0.27, 8.09, 4.35], [4.34, 1.01, 4.34], [2.96, 3.38, 4.33], [1.61, 5.74, 4.35], [2.97, 8.09, 4.34], [7.06, 1.02, 4.32], [5.68, 3.38, 4.33], [4.31, 5.73, 4.33], [-5.2, 8.09, 4.37], [-1.11, 1.05, 4.35], [-2.48, 3.4, 4.33], [-3.85, 5.73, 4.34], [-1.09, 7.3, 6.58], [-2.47, 9.67, 6.56], [1.59, 2.61, 6.57], [0.24, 4.95, 6.58], [1.6, 7.3, 6.6], [0.25, 9.66, 6.56], [4.31, 2.6, 6.54], [2.96, 4.95, 6.58], [4.31, 7.28, 6.57], [2.96, 9.63, 6.54], [7.03, 2.58, 6.53], [5.69, 4.93, 6.55], [-3.82, 7.29, 6.56], [-5.2, 9.65, 6.56], [-1.13, 2.58, 6.55], [-2.47, 4.94, 6.57], [0.22, 6.5, 8.81], [-1.14, 8.89, 8.79], [2.94, 1.83, 8.76], [1.6, 4.15, 8.8], [2.97, 6.51, 8.81], [5.63, 1.84, 8.74], [4.35, 4.18, 8.79], [5.72, 6.48, 8.79], [4.32, 8.82, 8.75], [8.34, 1.73, 8.73], [7.03, 4.12, 8.79], [-2.47, 6.51, 8.78], [-3.84, 8.86, 8.76], [0.21, 1.76, 8.77], [-1.12, 4.1, 8.79], [1.59, 5.73, 11.17], [0.1, 8.0, 11.12], [-1.17, 10.54, 10.98], [3.03, 3.45, 11.02], [4.35, 5.75, 11.03], [2.8, 8.09, 11.03], [1.46, 10.35, 10.84], [-3.76, 5.62, 11.03], [-5.17, 8.03, 11.07], [-6.67, 10.31, 11.02], [-2.5, 3.21, 10.94], [-1.11, 5.55, 11.12], [-2.51, 8.08, 11.05], [-3.89, 10.42, 11.06], [0.28, 3.3, 11.06], [1.55, 8.83, 8.72]], "top_of_the_easiest_route_A": [[-4.27, 4.31, 20.46], [-6.35, 6.48, 20.42], [3.69, 3.58, 20.42], [2.5, 8.65, 20.42], [1.63, 5.77, 20.4], [0.8, 2.9, 20.42], [0.4, 10.81, 20.46], [-0.44, 7.93, 20.42], [-1.3, 5.08, 20.42], [-7.56, 11.61, 20.46], [-2.55, 10.1, 20.45], [-3.4, 7.22, 20.45], [-5.48, 9.41, 20.45], [-2.58, 3.98, 21.91], [-4.75, 5.97, 21.91], [5.28, 3.02, 21.91], [-6.69, 8.13, 21.9], [3.24, 5.23, 21.88], [-3.04, 11.8, 21.9], [-8.69, 10.31, 21.91], [1.29, 7.44, 21.88], [0.36, 4.65, 21.88], [-5.88, 11.2, 21.91], [-0.79, 9.56, 21.91], [-1.69, 6.8, 21.9], [-3.81, 8.91, 21.89], [-5.08, 3.49, 24.31], [-6.48, 5.9, 24.12], [-8.05, 8.19, 24.1], [-9.35, 10.52, 24.31], [-2.43, 3.3, 24.31], [-3.69, 5.77, 24.18], [-5.12, 8.14, 24.12], [-6.58, 10.38, 24.18], [0.36, 3.32, 24.12], [-1.06, 5.6, 24.1], [-2.48, 8.16, 24.12], [-3.82, 10.44, 24.12], [3.12, 3.53, 24.1], [1.63, 5.77, 24.04], [0.14, 8.1, 24.12], [-1.15, 10.58, 24.18], [-2.47, 3.91, 13.27], [-4.7, 5.92, 13.28], [5.39, 2.97, 13.28], [4.21, 8.07, 13.29], [3.3, 5.19, 13.34], [2.56, 2.28, 13.29], [2.2, 10.27, 13.31], [1.31, 7.4, 13.32], [0.46, 4.46, 13.23], [-0.38, 1.64, 13.31], [-0.73, 9.56, 13.22], [-1.68, 6.75, 13.19], [-3.78, 8.89, 13.26], [-4.21, 4.27, 14.72], [4.57, 6.44, 14.78], [3.76, 3.53, 14.77], [2.52, 8.62, 14.77], [1.66, 5.71, 14.76], [0.85, 2.82, 14.77], [0.45, 10.77, 14.74], [-0.42, 7.9, 14.72], [-1.24, 5.02, 14.72], [-2.08, 2.14, 14.74], [-2.5, 10.05, 14.74], [-3.38, 7.19, 14.7], [-5.45, 9.35, 14.76], [-2.52, 3.82, 16.15], [-4.62, 5.98, 16.15], [5.43, 3.07, 16.16], [-6.71, 8.15, 16.17], [3.33, 5.24, 16.17], [2.5, 2.34, 16.16], [2.09, 10.33, 16.16], [1.24, 7.42, 16.16], [0.4, 4.53, 16.14], [-5.87, 11.06, 16.17], [-0.84, 9.59, 16.14], [-1.69, 6.7, 16.12], [-3.78, 8.87, 16.14], [-4.21, 4.3, 17.59], [-6.3, 6.47, 17.6], [3.75, 3.56, 17.6], [2.49, 8.65, 17.6], [1.65, 5.74, 17.59], [0.82, 2.85, 17.59], [0.4, 10.81, 17.59], [-0.45, 7.92, 17.58], [-1.29, 5.03, 17.58], [-7.55, 11.56, 17.6], [-2.53, 10.08, 17.59], [-3.37, 7.19, 17.58], [-5.46, 9.37, 17.6], [-2.55, 3.84, 19.03], [-4.64, 6.0, 19.03], [5.4, 3.09, 19.03], [-6.72, 8.18, 19.03], [3.31, 5.27, 19.02], [-2.96, 11.79, 19.03], [-8.81, 10.35, 19.04], [1.23, 7.45, 19.01], [0.38, 4.56, 19.01], [-5.89, 11.08, 19.03], [-0.86, 9.61, 19.02], [-1.71, 6.73, 19.02], [-3.8, 8.9, 19.03], [-3.83, 8.94, 2.21], [0.26, 1.92, 2.14], [-1.14, 4.24, 2.11], [-2.52, 6.57, 2.14], [-1.07, 8.9, 2.15], [3.01, 1.83, 2.14], [1.63, 4.22, 2.1], [0.24, 6.56, 2.1], [1.64, 8.96, 2.11], [5.71, 1.86, 2.11], [4.32, 4.2, 2.11], [2.96, 6.6, 2.1], [4.34, 8.99, 2.13], [8.41, 1.91, 2.1], [7.01, 4.22, 2.11], [5.63, 6.57, 2.15], [-2.47, 8.17, 4.37], [1.6, 1.11, 4.37], [0.23, 3.48, 4.33], [-1.12, 5.82, 4.34], [0.26, 8.15, 4.34], [4.33, 1.1, 4.35], [2.94, 3.45, 4.34], [1.59, 5.81, 4.32], [2.96, 8.16, 4.34], [7.04, 1.1, 4.32], [5.65, 3.45, 4.33], [4.28, 5.8, 4.34], [-5.21, 8.16, 4.37], [-1.13, 1.12, 4.33], [-2.49, 3.48, 4.32], [-3.86, 5.82, 4.35], [-1.1, 7.4, 6.57], [-2.49, 9.77, 6.57], [1.56, 2.7, 6.57], [0.23, 5.03, 6.58], [1.58, 7.38, 6.6], [0.22, 9.76, 6.56], [4.28, 2.71, 6.56], [2.93, 5.05, 6.6], [4.3, 7.39, 6.58], [2.92, 9.72, 6.54], [7.01, 2.69, 6.52], [5.66, 5.06, 6.54], [-3.84, 7.41, 6.57], [-5.22, 9.74, 6.56], [-1.15, 2.68, 6.53], [-2.48, 5.05, 6.53], [0.22, 6.56, 8.81], [-1.16, 9.03, 8.8], [2.89, 1.94, 8.78], [1.56, 4.22, 8.89], [2.94, 6.64, 8.82], [1.52, 8.99, 8.8], [5.62, 1.97, 8.75], [4.31, 4.3, 8.77], [5.71, 6.66, 8.83], [4.3, 8.99, 8.78], [8.36, 1.88, 8.69], [7.05, 4.32, 8.7], [-2.46, 6.67, 8.74], [-3.84, 9.0, 8.78], [0.19, 1.89, 8.74], [-1.16, 4.24, 8.74], [1.66, 5.85, 11.13], [0.01, 7.96, 11.11], [3.14, 3.7, 11.14], [4.38, 6.12, 11.17], [2.68, 8.24, 11.15], [1.08, 10.46, 11.09], [5.73, 3.68, 10.91], [-3.6, 5.85, 11.02], [-5.2, 8.36, 11.02], [-6.91, 10.47, 11.08], [-2.58, 3.34, 10.83], [-0.9, 5.29, 11.21], [-2.55, 8.4, 11.07], [-4.43, 11.65, 11.22], [-1.39, 10.72, 10.94]]}, "run_times": ["search for forms and paths on the learned potential PET-MAD, 18 runs (107 to 187 atoms): 2 to 2,741 s each on 8 vCPUs (AMD EPYC, Intel Xeon).", "search for forms and paths on the learned potential PET-MAD, 2 runs (186 to 188 atoms): 4,282 to 7,471 s each on 16 vCPUs (AMD EPYC, Intel Xeon).", "force constants on the learned potential PET-MAD, from which DFT's optimiser starts, 35 runs (186 to 187 atoms): 58 to 215 s each on 8 vCPUs (AMD EPYC, Intel Xeon).", "r²SCAN relaxations of forms, paths and saddles in the DFT code, 36 runs (186 to 187 atoms): 45 to 466 s each on one H100.", "r²SCAN single point, with a search for lower electronic states, in the DFT code, 21 runs (107 to 187 atoms): 35 to 127 s each on one H100.", "PBEsol stresses of the perfect crystal, for its lattice, in the DFT code (1 atoms): 5 s on 16 vCPUs (AMD EPYC).", "PBEsol single point, with a search for lower electronic states, in the DFT code, 9 runs (107 to 187 atoms): 21 to 59 s each on one H100.", "RPBE stresses of the perfect crystal, for its lattice, in the DFT code (1 atoms): 5 s on 16 vCPUs (AMD EPYC).", "RPBE single point, with a search for lower electronic states, in the DFT code, 9 runs (107 to 187 atoms): 22 to 60 s each on one H100.", "r²SCAN single point, with a search for lower electronic states, in the DFT code, 2 runs (108 to 187 atoms): 49 to 92 s each on one H200.", "PBEsol single point, with a search for lower electronic states, in the DFT code, 2 runs (108 to 187 atoms): 20 to 44 s each on one H200.", "RPBE single point, with a search for lower electronic states, in the DFT code, 2 runs (108 to 187 atoms): 27 to 47 s each on one H200.", "r²SCAN relaxations of forms, paths and saddles in the DFT code, 6 runs (107 to 108 atoms): 628 to 1,552 s each on 16 vCPUs (AMD EPYC 9755, Intel Xeon 6975P-C)."]}